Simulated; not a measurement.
{"title": "H* + H* → H₂(g), at neighbouring atoms of two dimers in one row (Ge–H and Ge–H) on Ge(001)-2×1, with one C atom as the first atom's partner in its dimer", "sort": "recombinative desorption", "process": "epitaxy on Ge from the vapour, or its doping, pretreatment or contamination", "equation": "H* + H* → H₂(g)", "surface": "Ge(001)-2×1, with one C atom as the first atom's partner in its dimer: rows of dimers, eight to a cell. It is clean but for the reacting site. The site is neighbouring atoms of two dimers in one row (Ge and Ge), which each bear H. In the equation, * marks a group on the surface.", "series": [{"series": "recombinative desorption, as the crystal changes (reaction: H* + H* → H₂(g); face: (001)-2×1; cover of the other sites: none; site: neighbouring atoms of two dimers in one row; a guest atom: with one C atom as the first atom's partner in its dimer)", "what_changes": "the crystal", "here": "Ge, at neighbouring atoms of two dimers in one row (Ge–H and Ge–H)"}, {"series": "recombinative desorption, as a guest atom changes (reaction: H* + H* → H₂(g); crystal: Ge; face: (001)-2×1; cover of the other sites: none; at neighbouring atoms of two dimers in one row (Ge–H and Ge–H))", "what_changes": "a guest atom", "here": "with one C atom as the first atom's partner in its dimer"}, {"series": "recombinative desorption, as the reaction changes (crystal: Ge; face: (001)-2×1; cover of the other sites: none; site: neighbouring atoms of two dimers in one row; a guest atom: with one C atom as the first atom's partner in its dimer)", "what_changes": "the reaction", "here": "H* + H* → H₂(g), at neighbouring atoms of two dimers in one row (Ge–H and Ge–H)"}, {"series": "recombinative desorption, as the cover of the other sites changes (reaction: H* + H* → H₂(g); crystal: Ge; face: (001)-2×1; a guest atom: with one C atom as the first atom's partner in its dimer; at neighbouring atoms of two dimers in one row (Ge–H and Ge–H))", "what_changes": "the cover of the other sites", "here": "none"}], "method": {"slab": "The slab has 7 atomic layers, and was built at the bulk's r²SCAN+rVV10 lattice constants. Its lowest two layers are held, as is the underside's ending of H. The top's reconstruction and cover were chosen, and weren't tested against others. For this record DFT relaxed all but the 64 held atoms of the slab's 146 (Ge₁₁₁CH₃₄), in a periodic cell of 16.00 by 16.00 Å at 90° (2.56 nm²) that is 25 Å high.", "dft": "Plane-wave PAW DFT in our DFT code, with a cutoff of 510 eV (around which the plane waves fade out), the single k-point (0.25, 0.25), Gaussian smearing of 0.02 eV and a dipole correction. Each gas is one molecule in a box, at the same cutoff. Structures were converged on r²SCAN+rVV10's own forces, to 0.03 eV/Å unless a doubt says otherwise, by our optimiser, in which a learned potential only chooses the next point. Each energy is then a single point with a search for lower electronic states, magnetic ones included. The values in HSE06-D3(BJ), rev-vdW-DF2 and RPBE are such single points on r²SCAN+rVV10's structures, and not those methods' own minima or saddles. RPBE has no dispersion term, so can put a state that dispersion binds, as it does a large adsorbed molecule, far too high.", "search": "Paths were searched with the potential PET-MAD (PET-MAD-S 1.6, learned from r²SCAN without spin), with D3(BJ) added. From 1 choice of reacting atoms it relaxed 95 poses with the bonds half made, tried to climb from 1 of them to saddles, and drove the bonds from 10 other starts, and found 11 paths, repeats included. One of the lowest paths was then tried in DFT. Each saddle has a negative curvature in DFT, and was followed down on both sides. A lower path, or another reaction altogether, may exist.", "zero_point_terms": "They are harmonic, from the vibrations of 9 atoms at and around the reacting bonds, with all the others held. Each is for r²SCAN+rVV10's own states, and needn't suit a method whose value is between others."}, "known_errors": ["This sort of step missed our check against measurements. Against 6 measured barriers to the desorption of H₂ from Si, Ge and diamond, and of HCl and HBr from Ge, with zero-point terms added and the lowest of our mechanisms for each, r²SCAN+rVV10 was off by 0.33 eV on average (15% of their mean size), and too high in 4. On the same structures the error was 0.34 eV (15%) in HSE06-D3(BJ), 0.43 eV (19%) in rev-vdW-DF2, 0.49 eV (21%) in RPBE. Of 8 differences over 0.3 eV between those cases, r²SCAN+rVV10 had the right sign in 8, and was off by 0.63 eV (39%) on average. Most of the references rest on desorption peaks with an assumed prefactor, and are uncertain by about 15%. The largest misses, on diamond, are each for one mechanism. ", "In 94 random steps of this kind, a second search with two to four times the tries found a path more than 0.1 eV lower, or one with no barrier, in 6, where barriers averaged 1.0 eV. Six slower ones hadn't ended, and neither search can find a mechanism that wasn't among its routes.", "On our structures, mostly of non-metals, VASP's single points repeated 133 of r²SCAN+rVV10's barriers to 0.008 eV on average (1% of their mean size), and 159 reaction energies to 0.012 eV (1%). A finer k-mesh moved such values by under 0.01 eV on average (under 1%), and by 0.17 eV at most.", "Energies are electronic ones, extrapolated to no smearing, with no zero-point, thermal or entropy terms and no spin–orbit coupling. They hold for this slab and coverage, and the slab's size wasn't varied for this case."], "doubts": ["Some of these results are doubtful; see the notes after them."], "reacting_bonds": {"site_and_mechanism": "the two groups join and leave", "bonds_to_form": ["H145–H146"], "bonds_to_break": ["Ge11–H145", "Ge15–H146"]}, "outcome": "One saddle was found on the path.", "values": [{"quantity": "barrier", "definition": "The energy of the saddle less that of the surface before the step.", "eV": {"r²SCAN+rVV10": 1.64, "HSE06-D3(BJ)": 1.75, "rev-vdW-DF2": 1.38, "RPBE": 1.44}, "agreement": "The slab's 3 methods with dispersion span 0.37 eV, or 23% of r²SCAN+rVV10's value.", "zero_point_term_to_add_eV": {"r²SCAN+rVV10": -0.12}}, {"quantity": "reverse barrier", "definition": "The energy of the saddle less that of the path's end.", "eV": {"r²SCAN+rVV10": 0.4, "HSE06-D3(BJ)": 0.51, "rev-vdW-DF2": 0.39, "RPBE": 0.51}, "agreement": "The slab's 3 methods with dispersion span 0.12 eV, or 30% of r²SCAN+rVV10's value.", "zero_point_term_to_add_eV": {"r²SCAN+rVV10": -0.01}}, {"quantity": "reaction energy", "definition": "The energy of the products apart less that of the surface before the step. It's negative where the step releases energy. The surface after is the lowest of 3 relaxed forms.", "eV": {"r²SCAN+rVV10": 0.89, "HSE06-D3(BJ)": 0.81, "rev-vdW-DF2": 0.46, "RPBE": 0.33}, "agreement": "The slab's 3 methods with dispersion agree on the sign, and span 0.43 eV, or 48% of r²SCAN+rVV10's value. RPBE, without dispersion, has the same sign as r²SCAN+rVV10.", "zero_point_term_to_add_eV": {"r²SCAN+rVV10": -0.12}}, {"quantity": "reaction energy before anything leaves", "definition": "The energy of the path's end less that of the surface before the step.", "eV": {"r²SCAN+rVV10": 1.24, "HSE06-D3(BJ)": 1.25, "rev-vdW-DF2": 0.98, "RPBE": 0.93}, "agreement": "The slab's 3 methods with dispersion agree on the sign, and span 0.27 eV, or 22% of r²SCAN+rVV10's value. RPBE, without dispersion, has the same sign as r²SCAN+rVV10.", "zero_point_term_to_add_eV": {"r²SCAN+rVV10": -0.11}}, {"quantity": "desorption energy of what leaves", "definition": "The energy of the products apart less that of the path's end. It includes the surface's relaxation afterwards, and no barrier to it was searched for.", "eV": {"r²SCAN+rVV10": -0.35, "HSE06-D3(BJ)": -0.43, "rev-vdW-DF2": -0.53, "RPBE": -0.6}, "agreement": "The slab's 3 methods with dispersion agree on the sign, and span 0.18 eV, or 51% of r²SCAN+rVV10's value. RPBE, without dispersion, has the same sign as r²SCAN+rVV10.", "zero_point_term_to_add_eV": {"r²SCAN+rVV10": -0.01}}], "rate_constants": {"about": "log₁₀ of rates in s⁻¹ over one saddle at one site, by harmonic transition-state theory. Each takes its method's energies, and r²SCAN+rVV10's quantum vibrations of the atoms that the zero-point terms cover, with those under 50 cm⁻¹ raised to that. The spread is that of the methods with dispersion. It isn't the whole error, since tunnelling, other paths, anharmonic motion and the other atoms' entropy are left out. None is given where a barrier is too low for the theory, or from a molecule that the method binds by under 3kT. They haven't been checked against measurements, and aren't rates of growth or etching.", "tables": [{"of": "From the surface before the step over the saddle.", "rates": [{"celsius": 300, "log10_per_second": {"r²SCAN+rVV10": -0.2, "HSE06-D3(BJ)": -1.3, "rev-vdW-DF2": 2.1, "RPBE": 1.5}, "spread_in_decades": 3.4}, {"celsius": 400, "log10_per_second": {"r²SCAN+rVV10": 1.8, "HSE06-D3(BJ)": 0.9, "rev-vdW-DF2": 3.8, "RPBE": 3.3}, "spread_in_decades": 2.9}, {"celsius": 500, "log10_per_second": {"r²SCAN+rVV10": 3.3, "HSE06-D3(BJ)": 2.6, "rev-vdW-DF2": 5.0, "RPBE": 4.6}, "spread_in_decades": 2.4}]}]}, "notes": ["In rev-vdW-DF2 the atoms' moments differ much from r²SCAN+rVV10's in the surface before the step."], "states": {"about": "All of these are r²SCAN+rVV10's, unless a key names another method. An atom's number is its place in the cell, and a bonded neighbour is any atom within about 1.3 times the sum of the covalent radii, which at a saddle can be a mere contact. Energies count from the surface before the step, with any arriving gas far away. An imaginary wavenumber is from DFT's curvature along a direction that the optimiser's model gave, so its size is a lower limit. Stiff vibrations are the harmonic ones above 1300 cm⁻¹, of the atoms around the reacting bonds alone. Bader's charges are left out where their basins were doubtful, and on a slab with covalent bonds between like atoms, where their signs can mislead. Löwdin's are on another scale, and are too positive by the electrons that their orbitals miss, as their mean shows. Atoms' moments are Hirshfeld's. A slab's gap and edges are those of the whole thin slab at its k-points, surface states and underside included, so they aren't the material's own. Those points omit Γ, so they can overstate even the slab's gap, and serve only to compare states. Where a molecule has no bound empty level, its LUMO is a state of its box. The dipole is the whole cell's, and is positive where its positive end is on top.", "in_order": [{"state": "the surface before the step", "is": "a minimum", "energy_eV": 0.0, "lengths_Å": {"H145–H146": 4.1, "Ge11–H145": 1.54, "Ge15–H146": 1.54}, "stiff_vibrations_per_cm": [2042, 2050], "bonded_neighbours_Å": {"Ge11": "H145 1.54, C12 2.01, Ge23 2.48, Ge27 2.48", "Ge15": "H146 1.54, Ge27 2.44, Ge31 2.46, Ge16 2.53", "H145": "Ge11 1.54", "H146": "Ge15 1.54"}, "loewdin_charges_e": {"Ge11": 0.35, "Ge15": 0.09, "H145": -0.02, "H146": -0.02, "mean of all atoms": 0.03}, "moments_muB": {"cell": 0.0, "C12": 0.45, "Ge16": -0.41}, "gap_eV": {"r²SCAN+rVV10": 0.66, "HSE06-D3(BJ)": 1.0}, "band_edges_from_the_vacuum_eV": {"r²SCAN+rVV10": {"highest_filled": -5.03, "lowest_empty": -4.37}, "HSE06-D3(BJ)": {"highest_filled": -5.12, "lowest_empty": -4.12}}, "dipole_e_Å": -0.08}, {"state": "the path's start", "is": "a minimum", "energy_eV": 0.0, "lengths_Å": {"H145–H146": 4.1, "Ge11–H145": 1.54, "Ge15–H146": 1.54}}, {"state": "the saddle", "is": "a saddle", "energy_eV": 1.64, "lengths_Å": {"H145–H146": 1.02, "Ge11–H145": 1.87, "Ge15–H146": 1.86}, "angles_deg": {"Ge11–H145–H146": 137, "Ge15–H146–H145": 132}, "imaginary_wavenumber_per_cm": 859, "bonded_neighbours_Å": {"Ge11": "H145 1.87, C12 2.00, Ge27 2.47, Ge23 2.54", "Ge15": "H146 1.86, Ge27 2.42, Ge16 2.53, Ge31 2.55", "H145": "Ge11 1.87", "H146": "Ge15 1.86"}, "loewdin_charges_e": {"Ge11": 0.29, "Ge15": 0.03, "H145": 0.0, "H146": 0.01, "mean of all atoms": 0.03}, "moments_muB": {"cell": 0.0, "Ge16": -0.44, "C12": 0.42}, "gap_eV": {"r²SCAN+rVV10": 0.58, "HSE06-D3(BJ)": 0.9}, "dipole_e_Å": -0.1}, {"state": "the path's end", "is": "a minimum", "energy_eV": 1.24, "lengths_Å": {"H145–H146": 0.74, "Ge11–H145": 3.63, "Ge15–H146": 3.4}, "stiff_vibrations_per_cm": [4394], "bonded_neighbours_Å": {"Ge11": "C12 1.88, Ge23 2.45, Ge27 2.46", "Ge15": "Ge27 2.43, Ge31 2.46, Ge16 2.50", "H145": "H146 0.74", "H146": "H145 0.74"}, "loewdin_charges_e": {"Ge11": 0.33, "Ge15": 0.03, "H145": 0.04, "H146": 0.03, "mean of all atoms": 0.03}, "moments_muB": {"cell": 2.0, "Ge15": 0.54, "Ge16": 0.5, "Ge11": 0.13}, "gap_eV": {"r²SCAN+rVV10": 0.51, "HSE06-D3(BJ)": 0.83}, "dipole_e_Å": -0.08}, {"state": "the surface after the step", "is": "a minimum", "bonded_neighbours_Å": {"Ge11": "C12 1.89, Ge27 2.48, Ge23 2.48", "Ge15": "Ge27 2.51, Ge31 2.53, Ge16 2.54"}, "loewdin_charges_e": {"Ge11": 0.35, "Ge15": -0.08, "mean of all atoms": 0.03}, "gap_eV": {"r²SCAN+rVV10": 0.65, "HSE06-D3(BJ)": 1.0}, "band_edges_from_the_vacuum_eV": {"r²SCAN+rVV10": {"highest_filled": -5.03, "lowest_empty": -4.38}, "HSE06-D3(BJ)": {"highest_filled": -5.12, "lowest_empty": -4.12}}, "dipole_e_Å": -0.06}, {"state": "the leaving gas", "is": "a molecule of H₂", "lengths_Å": {"H145–H146": 0.74}, "stiff_vibrations_per_cm": [4433], "bonded_neighbours_Å": {"H145": "H146 0.74", "H146": "H145 0.74"}, "loewdin_charges_e": {"H145": 0.04, "H146": 0.04, "mean of all atoms": 0.04}, "homo_lumo_gap_eV": {"r²SCAN+rVV10": 10.91, "HSE06-D3(BJ)": 11.48}}]}, "structures": {"about": "Positions in Å of the reacting groups and the atoms that hold them, with the vacuum along +z. The slab is periodic in its plane, so two bonded atoms may be printed a cell apart. The minima and saddles are r²SCAN+rVV10's.", "the path's start": "Ge11 9.20 8.00 15.12; C12 11.14 7.98 14.61; Ge15 8.73 12.00 15.32; Ge16 11.26 11.81 15.41; Ge23 8.13 6.03 14.05; Ge27 8.14 9.99 14.08; Ge31 8.12 14.07 14.14; H145 9.08 7.95 16.65; H146 8.18 11.95 16.76", "the saddle": "Ge11 9.19 8.19 15.12; C12 11.12 8.03 14.62; Ge15 8.76 11.79 15.33; Ge16 11.29 11.78 15.36; Ge23 8.12 6.09 14.17; Ge27 8.15 10.01 13.81; Ge31 8.09 14.00 14.27; H145 8.95 9.43 16.51; H146 8.75 10.42 16.59", "the path's end": "Ge11 9.24 8.00 14.85; C12 11.10 7.96 14.59; Ge15 8.80 12.05 15.30; Ge16 11.29 11.83 15.41; Ge23 8.15 5.97 14.02; Ge27 8.14 10.06 14.07; Ge31 8.11 14.12 14.15; H145 8.80 9.33 18.21; H146 8.62 10.02 18.02"}, "notes_on_the_results": {"doubts": ["The products apart lie below the path's end, so the surface or the molecule has rearranged, and the desorption energy is no plain binding energy.", "The total spin changes between the saddle and the path's end. The crossing between the spin states wasn't calculated, and may lie higher or slow the step.", "The total spin changes between the path's end and the products apart. The crossing between the spin states wasn't calculated, and may lie higher or slow the step.", "The single point of the path's end has a force of 0.15 eV/Å, where the run that made its structure had 0.02.", "The program warned of the electronic state or energy of the path's end (changed order)."]}, "run_times": ["relaxations with the learned potential PET-MAD and D3(BJ) (146 atoms): 66 s on 8 vCPUs (AMD EPYC).", "r²SCAN+rVV10 relaxation in our DFT code, with the learned potential PET-MAD choosing the steps, 8 runs (144 to 146 atoms): 166 to 1,040 s each on 16 vCPUs (AMD EPYC).", "r²SCAN+rVV10 single point in our DFT code, with a search for lower electronic states, 12 runs (144 to 146 atoms): 459 to 1,301 s each on 16 vCPUs (AMD EPYC, Intel Xeon).", "search for the step's paths with the learned potential PET-MAD and D3(BJ) (146 atoms): 582 s on 16 vCPUs (Intel Xeon).", "r²SCAN+rVV10 search for saddles and their ends in our DFT code, with the learned potential PET-MAD choosing the steps (146 atoms): 5,387 s on 16 vCPUs (AMD EPYC).", "a run of our DFT code that needed more memory (144 atoms): 680 s on 16 vCPUs (AMD EPYC).", "r²SCAN+rVV10 relaxation in our DFT code, with the learned potential PET-MAD choosing the steps (144 atoms): 409 s on 32 vCPUs (AMD EPYC).", "r²SCAN+rVV10 relaxation of a molecule in our DFT code, with the learned potential PET-MAD choosing the steps (2 atoms): 12 s on 8 vCPUs (AMD EPYC).", "r²SCAN+rVV10 single point of a molecule in our DFT code, with a search for lower electronic states (2 atoms): 13 s on 8 vCPUs (AMD EPYC).", "rev-vdW-DF2 single point of a molecule in our DFT code, with a search for lower electronic states (2 atoms): 10 s on 8 vCPUs (AMD EPYC).", "RPBE single point of a molecule in our DFT code, with a search for lower electronic states (2 atoms): 5 s on 8 vCPUs (AMD EPYC).", "HSE06-D3(BJ) single point of a molecule in our DFT code, with a search for lower electronic states (2 atoms): 9 s on 8 vCPUs (AMD EPYC).", "rev-vdW-DF2 single point in our DFT code, with a search for lower electronic states (146 atoms): 489 s on 16 vCPUs (AMD EPYC).", "RPBE single point in our DFT code, with a search for lower electronic states (146 atoms): 791 s on 16 vCPUs (AMD EPYC).", "HSE06-D3(BJ) single point in our DFT code, with a search for lower electronic states (146 atoms): 41 s on one H200.", "rev-vdW-DF2 single points on 3 structures in our DFT code, with a search for lower electronic states (146 atoms): 1,153 s on 16 vCPUs (AMD EPYC).", "RPBE single points on 3 structures in our DFT code, with a search for lower electronic states (146 atoms): 1,299 s on 16 vCPUs (AMD EPYC).", "HSE06-D3(BJ) single points on 3 structures in our DFT code, with a search for lower electronic states (146 atoms): 112 s on one H200.", "r²SCAN+rVV10 force constants by finite differences in our DFT code, 4 runs (144 to 146 atoms): 1,358 to 5,854 s each on 16 vCPUs (AMD EPYC, Intel Xeon).", "r²SCAN+rVV10 force constants by finite differences in our DFT code (2 atoms): 50 s on 8 vCPUs (Intel Xeon)."]}